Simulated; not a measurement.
{"formula": "CaTiF6", "space_group": "Fm-3m", "property": "effective masses", "method": {"name": "r²SCAN without spin–orbit coupling or phonons, as the bare bands' conductivity masses, averaged over each edge's carriers at 300 K", "program": "The DFT code and BoltzTraP2 26.3.1"}, "notes": ["The distance to the next band is the least at one k-point, among the states within 0.1 eV of the edge.", "The remaining notes are on the crystal's structure and ground state.", "A measured crystal that otherwise matches it is reported with a distortion to a lower symmetry, which the calculated one lacks.", "The gap of a halide in r²SCAN is typically 25 to 35% too narrow, by our tests."], "caution": "Some of these results are doubtful; see the notes after them.", "structure": {"cell": {"a": 8.241}, "sites": [["Ca", "4a", 0, 0, 0], ["Ti", "4b", 0.5, 0.5, 0.5], ["F", "24e", 0.2731, 0, 0]], "relaxed_in": "r²SCAN", "starting_structure": "a measured one from the Crystallography Open Database"}, "values": {"electron_mass_mₑ": 7.9, "electron_density_of_states_mass_mₑ": 24, "effective_density_of_conduction_states_at_300_K_per_cm3": 3e+21, "conduction_bottom_at": "Γ", "distance_to_the_next_conduction_band_eV": 0.0, "hole_mass_mₑ": 5.9, "hole_density_of_states_mass_mₑ": 22, "effective_density_of_valence_states_at_300_K_per_cm3": 2.5e+21, "valence_top_at": "Γ", "distance_to_the_next_valence_band_eV": 0.0}, "ground_state": {"method": "r²SCAN", "program": "dft", "energy_above_hull_meV_per_atom": 0, "magnetic_order": "none"}, "notes_on_the_results": {"notes": ["Three bands meet at the conduction bottom.", "Three bands meet at the valence top.", "The remaining notes are on the crystal's structure and ground state.", "The crystal's relaxation began in space group R-3m with 8 atoms in the primitive cell, and ended within 0.03 Å of the higher symmetry of space group Fm-3m."], "on_the_method": {"known_error": "We have no test on bands as narrow as its electrons' and holes', whose masses depend strongly on the functional, and whose real carriers often hop as small polarons."}}, "run_times": {"this_property": ["r²SCAN single point with band energies, 3 runs (8 atoms, 4×4×4 k-mesh): from 3 s (bands at 2 k-points) to 9 s (bands at 150 k-points) on 4 vCPUs, summing to 17 s.", "r²SCAN single point with band energies, 3 runs (8 atoms, 4×4×4 k-mesh): from 4 s (bands at 263 k-points) to 5 s (bands at 320 k-points) on 16 vCPUs (AMD EPYC), summing to 13 s.", "BoltzTraP2, band interpolation and Boltzmann transport (8 atoms, 7 bands, 437 irreducible k-points): 8 s on 4 vCPUs (Intel Xeon).", "Together these used 5.1 vCPU-minutes."]}}